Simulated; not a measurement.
{"formula": "Zn2GaTaN4", "space_group": "Pmn2_1", "property": "spin–orbit splittings at the band edges", "method": {"name": "r²SCAN with spin–orbit coupling", "program": "dft", "known_error": "In our tests on 11 semiconductors with no atom heavier than tellurium, r²SCAN's split-off energies were typically 5% under the measured ones (in Carrier and Wei, arXiv:cond-mat/0403409), while its gaps are usually too narrow, and its spin splittings have had only one test against measurement (Sakano et al., arXiv:1205.3005)."}, "notes": ["The bands, and so the gap, were made self-consistent with spin–orbit coupling, with no atom moved.", "Coordinates of k are in the reciprocal axes of the conventional cell.", "The remaining notes are on the crystal's structure and ground state.", "The gap in r²SCAN is typically 20 to 30% too narrow, by our tests."], "values": {"r²SCAN_gap_without_the_coupling_eV": 3.0, "r²SCAN_gap_with_the_coupling_eV": 3.0, "valence_top_at": "near k = (0, 0.42, 0)", "conduction_bottom_at": "Γ", "valence_spin_splitting_meV": 3, "conduction_spin_splitting_meV": 0, "conduction_spin_splitting_coefficient_α_eV_Å": "under 0.05"}, "structure": {"cell": {"a": 6.546, "b": 5.661, "c": 5.277}, "sites": [["Zn", "4b", 0.2498, 0.1685, 0], ["Ga", "2a", 0, 0.6732, -0.0002], ["Ta", "2a", 0, 0.3335, 0.5006], ["N", "2a", 0, 0.3498, 0.134], ["N", "2a", 0, 0.6536, 0.6306], ["N", "4b", 0.2503, 0.1735, 0.6117]], "relaxed_in": "r²SCAN", "starting_structure": "a calculated one from the Alexandria database"}, "ground_state": {"method": "r²SCAN", "program": "dft", "energy_above_hull_meV_per_atom": 2, "magnetic_order": "none"}, "notes_on_the_results": {"notes": ["Without the coupling, neither edge is a threefold level that lies clear of the other bands, so no split-off energy is given.", "Spins at the valence edge: the band's two branches lie 2.9 meV apart. The edge lies 0.092 Å⁻¹ from the zone-boundary point k = (0, 0.5, 0), where time reversal makes them meet, and 7.8 meV higher than the band there. That is more than the splitting, so the edge has been moved by something else, and no linear coefficient describes it.", "Spins at the conduction edge: the band's two branches lie within 1 meV of each other. Near Γ they have no splitting that is linear in k, or one with a coefficient under 0.05 eV Å. The fit gives about 0.015, which is too small to be resolved here."]}, "run_times": {"this_property": ["r²SCAN+SOC single point with band energies (16 atoms, 48 k-points, with a search for the band edges over many further k-points): 51 s on 16 vCPUs (AMD EPYC)."]}}